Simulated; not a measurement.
{"formula": "PuIBrF", "space_group": "R3m", "property": "effective masses", "method": {"name": "r²SCAN+rVV10 without spin–orbit coupling or phonons, as the bare bands' conductivity masses, averaged over each edge's carriers at 300 K", "program": "The DFT code and BoltzTraP2 26.3.1"}, "notes": ["A carrier's mass is the harmonic mean over directions.", "The distance to the next band is the least at one k-point, among the states within 0.1 eV of the edge.", "The masses are averaged over magnetic domains.", "A density-of-states mass is that of one band with both spins which would hold as many carriers.", "The moments are held in their order, which a real crystal may have lost at 300 K. Another order, even of nearly the same energy, can halve or double a heavy mass.", "Values are capped at 50 mₑ. A heavier mass is only rough, and the interpolation's noise can make it far too light.", "In reality an actinide's 5f bands are much changed by spin–orbit coupling and by correlation, which are left out, so the figures for any edge that is made of them are only a rough guide.", "Coordinates of k are in the reciprocal axes of the conventional cell.", "The remaining notes are on the crystal's structure and ground state.", "A partly filled 5f shell has several states in r²SCAN, and a calculation can end in one that is up to 0.1 eV per atom above the lowest, with another gap and another ranking of the magnetic orders.", "r²SCAN puts the filled 5f levels of plutonium too high and the empty ones too low, so the real gap may be much wider than r²SCAN's, as it was by 1.5 to 2 eV in our tests of three dioxides.", "r²SCAN+rVV10 can choose the wrong magnetic order, or give one to a crystal that really has none."], "caution": "Some of these results are doubtful; see the notes after them.", "structure": {"cell": {"a": 4.16, "c": 22.136}, "sites": [["Pu", "3a", 0, 0, 0], ["I", "3a", 0, 0, 0.2335], ["Br", "3a", 0, 0, 0.4192], ["F", "3a", 0, 0, 0.6663]], "relaxed_in": "r²SCAN+rVV10", "starting_structure": "a calculated one from the Alexandria database"}, "values": {"electron_mass_mₑ": 19, "electron_masses_by_direction_mₑ": {"in the ab plane": 14, "along c": "over 50"}, "electron_density_of_states_mass_mₑ": 13, "effective_density_of_conduction_states_at_300_K_per_cm3": 1.1e+21, "conduction_bottom_at": "near k = (0.29, 0, 1.33)", "distance_to_the_next_conduction_band_of_its_spin_eV": 0.01, "distance_to_the_conduction_bottom_of_the_other_spin_eV": 1.53, "hole_mass_mₑ": 10, "hole_masses_by_direction_mₑ": {"in the ab plane": 7.6, "along c": 45}, "hole_density_of_states_mass_mₑ": 5.6, "effective_density_of_valence_states_at_300_K_per_cm3": 3.3e+20, "valence_top_at": "zone-boundary point k = (0.5, 0, 0.5)", "distance_to_the_next_valence_band_of_its_spin_eV": 0.18, "distance_to_the_valence_top_of_the_other_spin_eV": 1.02}, "ground_state": {"method": "r²SCAN+rVV10", "program": "dft", "energy_above_hull_meV_per_atom": 0, "magnetic_order": "ferromagnetic", "kind_of_order_is_decided_in_this_method": false}, "notes_on_the_results": {"notes": ["The conduction band comes within 0.02 eV of its bottom at the zone-boundary point k = (0.5, 0, 0.5) too.", "Electrons, whose edge lies at a point near k = (0.29, 0, 1.33): 13.7 mₑ in the ab plane and 63 along c, with a harmonic mean of 18.5. Their band comes within 0.02 eV of that edge at the zone-boundary point k = (0.5, 0, 0.5), where the gap counts as direct. Their density-of-states mass, that of one band with both spins which would hold as many carriers as all their valleys do, is 12.7 mₑ. At the edge's own wavevector, the next band of its spin lies 0.21 eV higher. Among the states within 0.1 eV of the edge, that vertical distance falls to about 0.01 eV. The other spin's edge lies about 1.53 eV higher.", "HSE06 puts the conduction bottom at Γ, so the electrons' masses may differ from these.", "HSE06 puts the valence top at zone-boundary point k = (0, 0, 1.5), so the holes' masses may differ from these.", "The gap of these bands, 0.55 eV, is well under HSE06's, 2.65, so their edges may be other states than the real ones, or have other shapes.", "The remaining notes are on the crystal's structure and ground state.", "The ground state's moments on plutonium are the spins alone, without the orbital moments that spin–orbit coupling brings. The real moments on plutonium, and their order, may be quite different, or they may vanish.", "The magnetic order is undecided, since an order that lay near or below parallel spins in rougher runs has no final run on this structure.", "A distortion to a lower symmetry strains the crystal by up to 0.4% and shifts atoms by up to 0.02 Å, which is averaged out in the structure that is given."], "on_the_method": {"known_error": "We have no test on magnets or on bands as narrow as its electrons' and holes', whose masses depend strongly on the functional, and whose real carriers often hop as small polarons."}}, "run_times": {"this_property": ["r²SCAN+rVV10 single point with band energies, 4 runs (4 atoms, 384 k-points, spin-polarised): from 38 s (bands at 320 k-points) to 88 s (bands at 200 k-points) on 16 vCPUs, summing to 3.5 min.", "r²SCAN+rVV10 single point with band energies (4 atoms, 384 k-points, bands at 1 k-point, spin-polarised): 2.5 min on 4 vCPUs (Intel Xeon).", "BoltzTraP2, band interpolation and Boltzmann transport (4 atoms, 4 bands, 305 irreducible k-points): 5 s on 4 vCPUs (AMD EPYC).", "Together these used 67 vCPU-minutes."]}}